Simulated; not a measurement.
{"step": "Mo(CH2CHCHCH2)* → Mo(CH2CHCCH2)* + H*", "face": "Mo(110)", "about": "Part of a network of reactions for the thermal atomic layer deposition of Mo on itself. The slab was cut from the crystal at rev-vdW-DF2's lattice (a = 3.149 Å), and is 6.7 Å thick, with its lowest 50% of atoms held. In rev-vdW-DF2's tests of this slab with Cl, CO and an adatom, a finer k-mesh than the energies' moved an energy of adsorption by up to 0.03 eV (1.5%), a wider cell (where the site was the same) by 0.02 eV (0.8%), and more held layers by 0.02 eV (0.9%), where the percentages are of those energies' mean size. ", "method": "Plane-wave PAW DFT in our DFT code. rev-vdW-DF2 made the structures and vibrations, from starts that learned potentials proposed, and r²SCAN+rVV10, optB88-vdW and RPBE are single points on those structures. optB88-vdW is close kin to rev-vdW-DF2, so their agreement shows little, and RPBE has no dispersion, so it binds large fragments too weakly. A star marks what is adsorbed. Each fragment is alone in its cell on a clean face, where a film that grows is crowded and rough. Energies are electronic, with no zero-point energy unless they say so. The slab is Mo64, with its lowest 32 atoms held, in a cell of 1.12 nm² by 22.5 Å, with a dipole correction. Its k-mesh is 2×2 shifted for structures and 3×3 for energies, which are extrapolated from a Gaussian smearing of 0.2 eV. Each energy had a search for lower electronic states. rev-vdW-DF2's also tested for a magnet, and the other methods have spin only where it found one. Wavenumbers are with the slab held still, so by the reduced mass the stretch of a bond to one of its atoms is too low, by up to about half where that atom is much the lighter. Reactants and products are each at their lowest found, and apart, from runs that aren't among those timed here. Atoms count as bonded within 1.22 times the sum of their covalent radii plus 0.1 Å, and hollows of different stacking aren't told apart.", "search": "The learned potential PET-MAD began 18 scans and 40 guesses with the bonds half made, and refined the lowest, which it also tried at 24 other places. Another learned potential climbed from 32 copies of the lowest tops. DFT tried 3 of the lowest paths, and a lower one may exist. Moves between sites and conformers are taken to be faster than the step. One calculator jumped between all these structures, which is the likely cause of any warning on its trajectory's energy.", "known_errors": ["Against 15 barriers of small molecules on Ru, Rh, Ir and NiAl, derived from measurements (three are those of functionals that match molecular beams, one of them RPBE), the mean absolute error was 0.41 eV (46% of the mean size) in rev-vdW-DF2, 0.50 (55%) in r²SCAN+rVV10, 0.35 (39%) in optB88-vdW and 0.16 (18%) in RPBE. On average rev-vdW-DF2 put the 7 from the gas 0.56 eV (77%) too low, the 5 splittings on the surface 0.29 eV (31%) too low and the 3 recombinations 0.28 eV (22%) too high. In rev-vdW-DF2, 29 differences between them of over 0.2 eV (0.87 on average) were 58% off, and 86% had the right sign. So rev-vdW-DF2 missed our pass mark (0.2 eV and 25%, with differences under 50% off and 85% right in sign). RPBE met it. Trends between faces are barely tested. No measured case had a halogen, a precursor or a large ligand, or was on Mo or a silicide.", "In all 26 whole reactions that were checked against tabulated enthalpies (of metal halides, carbonyls and RuO₄), all four methods put the way from the gaseous precursor to the film too far uphill, by a mean 1.6 to 1.9 eV a molecule (47% to 57% of the mean size). Their spread doesn't show this error, and how it's shared among the steps is unknown.", "A random 162 steps were searched again on PET-MAD alone, about three times as hard and from another seed. In rev-vdW-DF2 its top was over 0.1 eV lower (about 14% of a typical barrier) in 24, and that much higher in 11. Only 10 of the lower ones were converged saddles that lead to the products, and those were at most 0.5 eV lower.", "As a test of the program alone, VASP made r²SCAN+rVV10 single points on the same structures for 1099 steps of smaller fragments without spin. Its barriers differed from our DFT code's by a mean 0.004 eV (0.6% of their mean size), and by at most 0.03."], "outcome": "The top is a saddle that was converged on DFT's forces, with a negative curvature along its mode. DFT relaxations from its two sides gave the structures before and after it. Those could stop at 0.05 eV/Å, so either may be a shelf and no true minimum.", "top_above_the_reactants_eV": {"rev-vdW-DF2": 0.9, "r²SCAN+rVV10": 0.96, "optB88-vdW": 0.92, "RPBE": 0.88, "range": "0.08 eV, 9% of their mean size (0.06 eV without RPBE)"}, "reaction_energy_eV": {"rev-vdW-DF2": -0.16, "r²SCAN+rVV10": -0.2, "optB88-vdW": -0.14, "RPBE": -0.09, "range": "0.11 eV, 75% of their mean size (0.06 eV without RPBE)", "signs": "agree"}, "rates": {"about": "By transition-state theory, at kT/h over the highest in free energy of the top and the two sides, with no tunnelling, diffusion or count of equivalent paths. Where two fragments meet, a constant is per site, and is to be multiplied by both coverages. The adsorbate's atoms vibrate harmonically on a rigid slab, with imaginary modes and those under 50 cm⁻¹ raised to that, which understates the entropy of what is loosely bound.", "°C": [200, 300, 400], "forward": {"rev-vdW-DF2_zero_point_change_to_the_top_eV": -0.15, "rev-vdW-DF2_prefactor_over_the_top_at_300_°C_per_s": "2.3e+13", "log10_rate_constant_per_s": {"rev-vdW-DF2": [5.3, 6.8, 7.8], "r²SCAN+rVV10": [4.6, 6.3, 7.4], "optB88-vdW": [5.1, 6.7, 7.7], "RPBE": [5.5, 7.0, 8.0], "range": [0.9, 0.7, 0.6], "range_without_RPBE": [0.7, 0.5, 0.4]}}, "backward": {"rev-vdW-DF2_zero_point_change_to_the_top_eV": -0.01, "rev-vdW-DF2_prefactor_over_the_top_at_300_°C_per_s": "1.6e+13", "log10_rate_constant_per_s": {"rev-vdW-DF2": [2.0, 4.0, 5.4], "r²SCAN+rVV10": [0.9, 3.1, 4.7], "optB88-vdW": [2.0, 4.0, 5.5], "RPBE": [2.9, 4.8, 6.1], "range": [2.0, 1.7, 1.4], "range_without_RPBE": [1.1, 0.9, 0.8]}}}, "in_rev-vdW-DF2": {"apart": {"Mo(CH2CHCHCH2)*": "Mo to 4 Mo; C to 1 Mo (×2); C to 3 Mo (×2); H to 1 Mo (×2)", "Mo(CH2CHCCH2)*": "Mo to 4 Mo; C to 2 Mo; C to 3 Mo (×2); C to 1 Mo; H to 1 Mo", "H*": "H to 3 Mo"}, "along_the_path": {"before": {"eV_against_the_top_on_the_structures_mesh": -0.54, "parting_C5–H6_Å": 1.13, "bonded": "Mo to 4 Mo; C to 1 Mo; C to 3 Mo; H to 1 Mo; C to 2 Mo (×2)"}, "top": {"eV_against_the_top_on_the_structures_mesh": 0.0, "parting_C5–H6_Å": 1.66, "bonded": "Mo to 4 Mo; C to 1 Mo; C to 3 Mo; H to 1 Mo (×2); C to 2 Mo (×2)"}, "after": {"eV_against_the_top_on_the_structures_mesh": -0.94, "parting_C5–H6_Å": 3.23, "bonded": "Mo to 4 Mo; C to 1 Mo (×2); C to 3 Mo; H to 3 Mo; C to 2 Mo; H to 1 Mo"}}, "at_the_top": {"bonds_to_the_slab_Å": {"Mo1–Mo(s)": [2.41, 2.42, 2.56, 3.11], "C2–Mo(s)": [2.31], "C5–Mo(s)": [2.2, 2.31, 2.51], "H6–Mo(s)": [1.8], "C7–Mo(s)": [2.18, 2.44], "H8–Mo(s)": [2.11], "C9–Mo(s)": [2.25, 2.69]}, "own_bonds_Å": {"Mo1–C2": 2.54, "C2–C5": 1.47, "C5–C7": 1.48, "C7–C9": 1.46}, "bader_charge_e": -1.3, "bader_charges_e": {"Mo1": 0.07, "C2": -0.31, "C5": -0.39, "C7": -0.29, "C9": -0.29}, "work_function_eV": {"clean": 4.84, "with_it": 4.13}, "d_band_centre_of_the_bonded_atoms_when_clean_eV": -0.21, "largest_move_of_a_slab_atom_Å": 0.23, "wavenumbers_cm-1": "969i 96 119 145 192 200 226 251 349 368 413 516 554 580 612 644 781 848 873 953 973 1053 1108 1133 1246 1357 1373 1617 2514 2855 2907 2981 3031", "structure_Å": "Mo1 0.00 0.00 1.86; C2 -2.07 1.32 2.48; H3 -2.39 0.39 2.97; H4 -1.54 2.01 3.16; C5 -3.16 1.96 1.72; H6 -4.61 1.17 1.82; C7 -3.66 3.35 1.84; H8 -4.78 3.44 2.05; C9 -2.87 4.55 2.11; H10 -1.94 4.48 2.70; H11 -3.47 5.44 2.40; Mo(s) 2.08 -1.46 0.06; Mo(s) 1.19 1.10 0.06; Mo(s) -0.66 -1.46 0.06; Mo(s) -1.59 1.16 0.23; Mo(s) -4.29 1.07 0.05; Mo(s) -2.48 3.72 0.05; Mo(s) -5.24 3.74 0.02; Mo(s) -3.39 6.23 0.08"}}, "run_times": ["a search for a fragment's poses with the learned potential PET-MAD (75 atoms): 614 s on 16 vCPUs (AMD EPYC).", "a search for a step's saddles with the learned potential PET-MAD (75 atoms): 533 s on 16 vCPUs (AMD EPYC).", "rev-vdW-DF2 search for a saddle and its ends in our DFT code, with the learned potential PET-MAD choosing the steps (75 atoms): 1,196 s on 16 vCPUs (AMD EPYC).", "rev-vdW-DF2 relaxation of a slab in our DFT code (64 atoms): 29 s on 16 vCPUs (AMD EPYC).", "rev-vdW-DF2 single point on a slab in our DFT code, with a search for lower electronic states, 3 runs (64 to 75 atoms): 19 to 428 s each on 16 vCPUs (AMD EPYC, Intel Xeon).", "r²SCAN+rVV10 single point on a slab in our DFT code, with a search for lower electronic states, 2 runs (64 to 75 atoms): 123 to 226 s each on 16 vCPUs (AMD EPYC).", "optB88-vdW single point on a slab in our DFT code, with a search for lower electronic states, 2 runs (64 to 75 atoms): 37 to 84 s each on 16 vCPUs (AMD EPYC).", "RPBE single point on a slab in our DFT code, with a search for lower electronic states, 2 runs (64 to 75 atoms): 32 to 73 s each on 16 vCPUs (AMD EPYC).", "searches for saddles and their ends with a learned potential, and not DFT (75 atoms): 5 s on one shared H100.", "rev-vdW-DF2 force constants of an adsorbate by finite differences in our DFT code, 2 runs (75 atoms): 592 to 710 s each on 16 vCPUs (AMD EPYC)."]}